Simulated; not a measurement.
{"material": "amorphous SiO₂/largely crystalline HfO₂ with an oxide layer of 75% Sn and 25% Ag", "family": "dipole layers between amorphous silica and largely crystalline hafnia", "design": {"dopant": "Sn", "codopant": "Ag", "share": 25}, "added_cations_1e14_per_cm2": {"Ag": 1.81, "Sn": 5.44}, "method": "Learned potentials made this structure. NEP89 quenched the two films, and PET-MAD relaxed them, and then, with every mass set to 25 u, melted the middle of the stack at 5000 K, held it at 3200 K for 4.5 ps, cooled it to 1400 K in 9 ps and then to 100 K, and relaxed it. r²SCAN at 500 eV (PAW, Γ point, dipole correction) then relaxed it for up to 12 steps, towards 0.12 eV/Å. Atoms tagged 0 stayed where the potentials put them, and those tagged 2 moved as one body. The undoped stacks' and crystalline oxides' values were calculated beforehand in the DFT code, with the same PAW files. A threshold shift is the vacuum step of a blank, which is the same stack with a layer of HfO₂, less this stack's.", "check_against_measurements": "This method missed its check: for six elements, differences between mean shifts were 0.32 V off, where 0.25 was allowed and predicting no change gives 0.44. That supports a large change's direction, and not its size. The other quantities are unchecked. No measured shift was compared for Ag. No measured shift was compared for Sn.", "limits": "There is no silicon channel, gate metal or fixed charge, and the layer was put at the interface by hand. The potentials have no explicit long-range electrostatics. PET-MAD's energies favour large dipoles more than r²SCAN's do, so it probably exaggerates differences between layers. The slab's free faces can set its gap. The melt's height is fixed by an assumed volume for each oxide, which the added thickness mostly repeats.", "note": "This is one small glass. Its step scatters from glass to glass by 0.6 to 1.2 V, depending on the layer, so only the mean of many is a prediction. A state's shares are as the DFT code divides it among the atoms, and another division would give other shares.", "zero_of_the_shifts": "The blank only adds HfO₂ to HfO₂, which should shift nothing, yet its vacuum step lies 0.26 ± 0.05 V from that of the stack with no layer, for an unknown cause. So the zero of these shifts is unsure by about that much, and those from the blank were mostly more negative than the measured ones. This layer's mean shift is negative from the blank and positive from the stack with no layer, so the calculation doesn't show which way it moves a threshold.", "threshold_shift_of_all_cells_V": {"mean": -0.268, "standard_error": 0.071, "cells": 116, "mean_from_the_stack_with_no_layer": 0.018}, "r2SCAN": {"vacuum_step_hafnia_less_silica_eV": -1.133, "slab_gap_eV": 1.353, "highest_filled_state_shares": {"Si": 0.02, "O": 0.59, "Hf": 0.01, "Sn": 0.01, "Ag": 0.37}, "lowest_empty_state_shares": {"Si": 0.01, "O": 0.51, "Hf": 0.02, "Sn": 0.46, "Ag": 0.0}, "threshold_shift_V": -1.009, "largest_force_left_eV_per_angstrom": 0.5, "dopants": {"Ag": {"effective_coordination_number": 2.2, "oxygen_bond_angstrom": 2.202, "share_of_its_oxygens_on_Si": 0.8, "share_of_its_oxygens_on_Hf": 0.6}, "Sn": {"effective_coordination_number": 4.9, "oxygen_bond_angstrom": 2.021, "share_of_its_oxygens_on_Si": 0.38, "share_of_its_oxygens_on_Hf": 0.83}}, "Si_O_Si_bridges": 41, "oxygens_on_one_Si": 15, "O_O_bonds": 0}, "structure_from_the_learned_potentials": {"cell_angstrom": [10.5, 10.5, 29.0], "elements": "Si Si O O O Si O Si Si O O Si O O Si O O O O O O Si O O Si Si Si Si O O O Si O O O O Si O Si O O O O O Si O O O Si O O Si O Si O O Si O O O Si O Si O O O O O Si O Si O Hf O Hf O O O O O O O O O Hf Hf Hf Hf O O O O O O O Hf Hf Hf O O O O O Hf Hf O O O O Hf O Hf O O O Hf O Hf Hf O Hf O O Hf O O O O Hf Hf Hf O Hf O O O O O Hf O Hf O O O O Sn O O O O Sn Sn Sn O Sn Ag O Sn O O Ag O O O O", "tags": "110100111011100001001011010000100110001000000011011111000101111100111011111111111121212121222112112221222221222212122122121212212121112121111222111111111111111111111", "positions_angstrom": [[5.606, 2.86, 14.729], [5.716, 7.537, 9.43], [6.332, 1.3, 5.118], [2.589, 8.069, 13.614], [5.314, 8.679, 8.325], [4.929, 1.329, 5.972], [4.571, 1.726, 11.648], [7.619, 4.074, 10.483], [1.817, 9.315, 12.924], [9.841, 3.925, 6.845], [6.005, 3.73, 10.579], [8.721, 1.332, 11.554], [10.208, 1.279, 10.853], [1.359, 10.039, 5.364], [8.41, 9.022, 7.312], [3.289, 8.158, 5.545], [5.456, 6.79, 6.341], [8.037, 5.431, 11.165], [3.045, 9.826, 7.558], [9.927, 9.384, 6.883], [4.491, 6.602, 9.932], [8.284, 3.799, 7.307], [1.039, 3.531, 11.4], [0.748, 9.968, 13.999], [10.483, 0.13, 6.01], [2.237, 6.493, 13.83], [7.74, 1.018, 5.892], [6.879, 6.454, 7.036], [4.402, 2.863, 6.052], [0.426, 1.409, 6.88], [2.26, 1.501, 10.303], [3.821, 6.833, 6.324], [3.861, 0.31, 5.281], [5.726, 3.468, 13.221], [6.502, 1.49, 14.872], [8.003, 7.577, 6.707], [0.567, 2.962, 7.271], [3.082, 6.84, 7.802], [0.857, 2.286, 10.328], [7.867, 2.301, 6.879], [8.279, 9.181, 8.904], [9.19, 0.723, 5.139], [6.716, 6.516, 8.655], [3.444, 5.372, 5.697], [4.472, 10.071, 8.331], [1.948, 3.514, 6.697], [8.902, 0.779, 13.097], [4.201, 10.38, 9.881], [2.856, 9.693, 5.927], [9.051, 9.246, 16.315], [8.26, 2.846, 11.401], [3.441, 5.802, 8.983], [6.356, 8.418, 10.6], [10.416, 2.503, 16.533], [8.104, 3.951, 8.898], [0.556, 2.949, 8.889], [3.469, 4.04, 6.647], [0.762, 8.788, 11.818], [7.447, 10.14, 6.674], [8.687, 8.437, 11.502], [5.014, 3.279, 11.772], [2.938, 10.315, 12.28], [2.185, 4.717, 11.359], [1.751, 5.793, 12.441], [3.98, 4.497, 8.152], [5.157, 0.792, 7.505], [2.182, 5.365, 9.875], [7.708, 0.299, 10.811], [3.468, 0.716, 11.051], [7.414, 4.981, 6.611], [7.78, 9.202, 10.451], [3.689, 0.466, 17.037], [7.931, 6.417, 19.693], [4.105, 2.352, 15.034], [7.701, 1.657, 19.635], [7.46, 5.229, 17.99], [4.215, 2.847, 18.17], [10.325, 7.019, 17.732], [6.081, 3.989, 15.83], [2.956, 0.018, 19.645], [8.982, 2.732, 15.312], [0.792, 9.001, 19.174], [2.46, 9.582, 23.874], [6.136, 8.068, 20.241], [2.458, 2.898, 22.348], [8.207, 0.464, 15.35], [5.957, 8.147, 22.354], [2.63, 9.304, 18.12], [4.208, 6.743, 21.868], [5.969, 2.811, 20.236], [9.459, 9.578, 23.878], [7.707, 9.265, 22.061], [2.457, 1.522, 23.82], [9.278, 7.864, 20.286], [7.545, 7.745, 18.012], [4.21, 0.232, 23.445], [4.502, 6.943, 19.666], [5.84, 4.09, 18.604], [2.458, 6.772, 23.823], [0.708, 9.265, 22.058], [0.711, 6.744, 21.867], [6.038, 5.487, 20.086], [0.708, 4.015, 22.055], [5.958, 2.899, 22.348], [7.709, 0.231, 23.446], [2.456, 4.33, 23.874], [7.706, 6.745, 21.867], [2.403, 2.877, 20.266], [4.207, 1.494, 21.864], [7.708, 5.482, 23.447], [0.71, 1.493, 21.862], [9.458, 2.898, 22.348], [8.347, 10.344, 18.97], [5.959, 4.326, 23.877], [5.866, 0.487, 19.454], [4.208, 5.482, 23.449], [7.709, 1.494, 21.863], [1.059, 5.832, 16.805], [0.709, 5.481, 23.446], [9.458, 6.769, 23.821], [0.641, 3.625, 19.515], [4.208, 4.016, 22.06], [1.51, 5.298, 18.867], [9.458, 8.148, 22.352], [2.609, 7.609, 20.079], [4.211, 9.268, 22.057], [9.458, 1.518, 23.816], [9.419, 2.634, 20.156], [2.459, 8.148, 22.351], [4.061, 1.541, 19.744], [0.709, 0.232, 23.444], [4.615, 5.673, 18.069], [2.842, 2.484, 16.604], [7.352, 2.723, 17.972], [5.958, 9.576, 23.882], [2.744, 4.513, 16.493], [9.459, 4.328, 23.875], [9.644, 5.322, 19.903], [7.608, 7.755, 15.933], [5.705, 7.304, 15.774], [0.545, 6.993, 19.672], [5.959, 1.516, 23.815], [7.709, 4.016, 22.058], [5.955, 6.767, 23.823], [1.108, 2.446, 15.427], [6.464, 9.341, 18.554], [2.567, 7.279, 16.957], [1.052, 2.414, 17.901], [8.041, 9.083, 14.23], [9.521, 1.142, 16.917], [8.073, 4.225, 16.393], [10.058, 9.817, 17.876], [4.765, 10.312, 15.382], [4.612, 8.486, 18.272], [4.122, 6.17, 16.203], [8.238, 5.669, 13.192], [10.061, 4.104, 17.07], [9.643, 9.28, 12.971], [3.645, 4.129, 11.659], [1.281, 10.107, 16.948], [0.006, 3.603, 13.643], [6.631, 9.964, 16.511], [8.341, 5.957, 15.317], [0.985, 6.218, 14.828], [3.632, 5.844, 14.317]]}, "structure_after_r2SCAN": {"cell_angstrom": [10.5, 10.5, 29.0], "elements": "Si Si O O O Si O Si Si O O Si O O Si O O O O O O Si O O Si Si Si Si O O O Si O O O O Si O Si O O O O O Si O O O Si O O Si O Si O O Si O O O Si O Si O O O O O Si O Si O Hf O Hf O O O O O O O O O Hf Hf Hf Hf O O O O O O O Hf Hf Hf O O O O O Hf Hf O O O O Hf O Hf O O O Hf O Hf Hf O Hf O O Hf O O O O Hf Hf Hf O Hf O O O O O Hf O Hf O O O O Sn O O O O Sn Sn Sn O Sn Ag O Sn O O Ag O O O O", "tags": "110100111011100001001011010000100110001000000011011111000101111100111011111111111121212121222112112221222221222212122122121212212121112121111222111111111111111111111", "positions_angstrom": [[6.144, 3.054, 14.565], [5.736, 7.549, 9.432], [6.332, 1.3, 5.118], [2.834, 8.295, 13.552], [5.314, 8.679, 8.325], [4.929, 1.329, 5.972], [4.77, 1.844, 11.528], [7.7, 4.129, 10.463], [1.988, 9.515, 12.918], [9.841, 3.925, 6.845], [6.055, 3.999, 10.522], [8.804, 1.358, 11.504], [10.289, 1.369, 10.826], [1.359, 10.039, 5.364], [8.41, 9.022, 7.312], [3.289, 8.158, 5.545], [5.456, 6.79, 6.341], [8.32, 5.404, 11.141], [3.045, 9.826, 7.558], [9.927, 9.384, 6.883], [4.508, 6.619, 9.939], [8.284, 3.799, 7.307], [1.105, 3.632, 11.432], [0.832, 10.069, 13.97], [10.483, 0.13, 6.01], [2.578, 6.704, 13.785], [7.74, 1.018, 5.892], [6.879, 6.454, 7.036], [4.402, 2.863, 6.052], [0.426, 1.409, 6.88], [2.379, 1.665, 10.319], [3.821, 6.833, 6.324], [3.861, 0.31, 5.281], [5.958, 3.593, 13.09], [7.016, 1.601, 14.703], [8.003, 7.577, 6.707], [0.567, 2.962, 7.271], [3.082, 6.84, 7.802], [0.943, 2.385, 10.332], [7.867, 2.301, 6.879], [8.279, 9.181, 8.904], [9.19, 0.723, 5.139], [6.716, 6.516, 8.655], [3.444, 5.372, 5.697], [4.472, 10.071, 8.331], [1.948, 3.514, 6.697], [9.135, 0.823, 13.034], [4.226, 10.419, 9.885], [2.856, 9.693, 5.927], [9.558, 9.36, 16.209], [8.171, 2.801, 11.357], [3.473, 5.818, 8.973], [6.424, 8.384, 10.622], [10.975, 2.606, 16.475], [8.104, 3.951, 8.898], [0.556, 2.949, 8.889], [3.469, 4.04, 6.647], [1.008, 8.967, 11.74], [7.447, 10.14, 6.674], [8.855, 8.368, 11.414], [5.131, 3.408, 11.686], [3.078, 10.579, 12.341], [2.279, 4.802, 11.401], [1.991, 5.965, 12.449], [3.98, 4.497, 8.152], [5.157, 0.792, 7.505], [2.246, 5.36, 9.897], [7.826, 0.226, 10.884], [3.595, 0.86, 11.024], [7.414, 4.981, 6.611], [7.851, 9.148, 10.45], [4.069, 0.462, 16.79], [8.521, 6.555, 19.66], [4.748, 2.347, 15.102], [8.294, 1.821, 19.571], [8.025, 5.369, 17.907], [4.826, 2.912, 18.021], [10.848, 7.271, 17.695], [6.684, 4.138, 15.621], [3.582, 0.245, 19.418], [9.49, 2.769, 15.234], [1.357, 9.156, 19.196], [3.054, 9.76, 23.812], [6.723, 8.2, 20.186], [3.051, 3.076, 22.287], [8.935, 0.554, 15.228], [6.551, 8.324, 22.292], [3.146, 9.344, 18.089], [4.802, 6.921, 21.806], [6.57, 2.981, 20.144], [10.053, 9.756, 23.817], [8.301, 9.443, 22.0], [3.051, 1.699, 23.759], [9.84, 8.022, 20.198], [8.095, 7.897, 17.93], [4.804, 0.41, 23.384], [5.083, 7.074, 19.596], [6.406, 4.26, 18.531], [3.052, 6.95, 23.762], [1.302, 9.443, 21.996], [1.305, 6.922, 21.805], [6.597, 5.641, 19.996], [1.302, 4.193, 21.994], [6.552, 3.076, 22.287], [8.303, 0.409, 23.385], [3.05, 4.508, 23.813], [8.3, 6.923, 21.806], [3.031, 3.08, 20.188], [4.801, 1.672, 21.803], [8.302, 5.659, 23.385], [1.304, 1.671, 21.801], [10.052, 3.075, 22.286], [8.908, 10.474, 18.917], [6.553, 4.504, 23.816], [6.436, 0.665, 19.33], [4.802, 5.66, 23.388], [8.303, 1.671, 21.802], [1.511, 6.013, 16.774], [1.303, 5.659, 23.384], [10.052, 6.946, 23.76], [1.223, 3.786, 19.545], [4.802, 4.194, 21.999], [2.029, 5.452, 18.779], [10.052, 8.325, 22.291], [3.2, 7.768, 19.956], [4.805, 9.446, 21.995], [10.052, 1.695, 23.755], [9.997, 2.783, 20.055], [3.053, 8.326, 22.29], [4.651, 1.749, 19.732], [1.303, 0.41, 23.383], [5.162, 5.812, 17.948], [3.282, 2.79, 16.593], [7.891, 2.853, 17.847], [6.551, 9.754, 23.821], [3.277, 4.708, 16.366], [10.053, 4.506, 23.814], [10.219, 5.466, 19.862], [8.145, 7.801, 15.852], [6.218, 7.499, 15.674], [1.124, 7.141, 19.671], [6.553, 1.694, 23.754], [8.303, 4.194, 21.997], [6.549, 6.945, 23.762], [1.657, 2.546, 15.365], [7.056, 9.454, 18.601], [3.068, 7.428, 16.932], [1.607, 2.612, 17.854], [8.393, 9.129, 14.197], [10.128, 1.225, 16.857], [8.623, 4.303, 16.343], [10.57, 9.789, 17.832], [5.631, 11.073, 15.784], [5.202, 8.63, 18.208], [4.605, 6.435, 16.113], [8.637, 5.732, 13.141], [10.599, 4.231, 16.914], [9.843, 9.29, 12.797], [3.716, 4.181, 11.761], [1.782, 10.106, 16.913], [0.093, 3.65, 13.477], [7.24, 10.252, 16.486], [8.862, 6.038, 15.266], [1.388, 6.429, 14.845], [4.028, 6.141, 14.237]]}, "run_times": ["melt and quench of 2 cells with the learned potential PET-MAD, 64 runs (165 atoms): 2,189 to 5,012 s each on 4 vCPUs (AMD EPYC, Intel Xeon).", "r²SCAN relaxation, 127 runs (165 atoms): 136 to 1,533 s each on 16 vCPUs (AMD EPYC, Intel Xeon).", "HSE06 single point, 4 runs (165 atoms): 758 to 1,166 s each on 16 vCPUs (Intel Xeon)."]}